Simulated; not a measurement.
{"formula": "Ba2DySbO6", "space_group": "Fm-3m", "property": "point defect", "of": {"defect": "Si on Sb's site"}, "method": {"name": "HSE06 supercell at one k-point, with the atoms held where r²SCAN left them after a search in PBEsol, and corrected for its size", "program": "VASP 6.6.1, with our DFT code for the band gap and the permittivities, and pydefect 0.10.1 for the correction", "known_error": "Only two deep acceptors' levels were checked, which were 0.06 and 0.13 eV deeper than measured; it binds localised holes less deeply than our study in r²SCAN, by up to 2 eV in the widest gaps."}, "notes": ["Each charge's spin was chosen at a k-point that splits degenerate levels, and in PBEsol unless another came close there, so a higher one may be the true one. This Si has no valence electron left to give once the defect's charge is −1, so at +3 the further holes are on the host's atoms. Only the nearest neighbours are listed, so longer bonds may be left out.", "The remaining notes are on the crystal's structure and ground state.", "Dy is calculated as trivalent, with its 4f electrons held in the core, so their moment and levels are left out. Its PAW file is pslibrary's, regenerated with an added f projector that was set by agreement with VASP.", "The gap in r²SCAN is usually too narrow, but the 4f levels that are left out, above all Pr's and Tb's, can really lie inside a wide gap, and make the real one narrower still.", "The ground state's values with spin–orbit coupling are our DFT code's without it, plus the changes that VASP finds in r²SCAN, since our DFT code can't add it with our PAW files that hold 4f electrons in the core."], "caution": "Some of these results are doubtful; see the notes after them.", "structure": {"cell": {"a": 8.434}, "sites": [["Ba", "8c", 0.25, 0.25, 0.25], ["Dy", "4a", 0, 0, 0], ["Sb", "4b", 0.5, 0.5, 0.5], ["O", "24e", 0.2639, 0, 0]], "relaxed_in": "r²SCAN", "starting_structure": "a measured one from the Crystallography Open Database"}, "values": {"host_band_gap_eV": 5.64, "stable_charges": null, "transition_levels": [{"charges": "+1/0", "above_valence_band_eV": null, "below_conduction_band_eV": null}, {"charges": "0/-1", "above_valence_band_eV": 1.15, "below_conduction_band_eV": 4.49}]}, "ground_state": {"method": "r²SCAN", "program": "our DFT code", "energy_above_hull_meV_per_atom": 0, "magnetic_order_without_4f_moments": "none"}, "notes_on_the_results": {"notes": ["Charges from +3 to −1 were calculated, in a supercell of 60 atoms whose images lie 10.3 Å apart. There, at one mean-value k-point, away from Γ, VASP relaxed 17 defect structures with PBEsol, and then, with r²SCAN, the best at each charge that the defect held. A relaxation stops, often at its first step in the second functional, once it is predicted to gain under 4 meV more in the first or 8 meV in the second, and that gain is counted. One that runs out of steps may have up to 50 meV left. The size correction (after Kumagai and Oba) uses a static permittivity of 22.", "VASP then ran HSE06 on six of the defect's structures and on the perfect cell, with the atoms held. Those are the states that were stable in r²SCAN or might become so, and the hybrid hasn't tested any other charge. The valence-band top is the perfect cell's highest level, moved by r²SCAN's step from its k-point to the true top, and the gap of 5.6 eV is HSE06's by our DFT code. These values leave out spin–orbit coupling, which hardly changes the ground state's gap. The 4f electrons of Dy are held in the core, so any band edge, level or trapping that they would bring is left out.", "The study in r²SCAN has these doubts. At a charge of +2 the last hole lies on the host, is repelled by the defect, and is bound by less than the valence-band top moves from r²SCAN to HSE06, so that charge isn't counted. At a charge of +1, but for the move of the valence-band top to HSE06's, holes are bound hardly more deeply than in the perfect crystal, if at all, and may lie on the host. So that charge isn't counted. By this method a hole also traps itself in the perfect crystal, by 0.37 eV, so no more than the rest of its depth binds it to the defect. Whether a charge more positive than 0 is stable isn't known, since that turns on an energy that this method can't give. The hybrid ran only on its structures, so a level beside a charge of +1 isn't settled here either.", "A charge of +3 isn't counted, since its last carriers may belong to the host, and stay near the defect only in so small a cell. But it may be a real state of the defect.", "A charge of +2 isn't counted, since in r²SCAN the last carrier at +2 lies on the host, and is repelled by the defect.", "As the Fermi level rises through the gap, the defect's charge seems to go from +3 to +2, then +1, then 0, then −1. (+3/+2) isn't settled, and came out 0.04 eV above the valence-band top and 5.60 eV below the conduction-band bottom. (+2/+1) isn't settled, and came out 0.43 eV above the valence-band top and 5.21 eV below the conduction-band bottom. (+1/0) isn't settled, and came out 0.59 eV above the valence-band top and 5.05 eV below the conduction-band bottom. (0/−1) lies 1.15 eV above the valence-band top and 4.49 eV below the conduction-band bottom.", "Counting from the valence-band top, the study from r²SCAN's energies, in the same gap, has (+2/+1) at 0.60 eV; (+1/0) unsettled at 0.99 eV; (0/−1) at 1.42 eV. That study's energy at a charge of 0 isn't plain r²SCAN's, whose self-interaction tends to spread a carrier. The trapped hole's energy is taken from its orbital, as calculated in the same structure without that carrier. Not all of that study's levels are settled.", "At a charge of −1, it has 6 O at 1.87 Å, where Sb had 6 O at 1.99 Å. At a charge of 0, with one unpaired electron and 88% of the atoms' spin on two O, it has 6 O at 1.80 to 1.89 Å, where Sb had 6 O at 1.99 Å. At a charge of +1, with two unpaired electrons and 89% of the atoms' spin on six O, it has 6 O at 1.82 Å, where Sb had 6 O at 1.99 Å. At a charge of +2, with one unpaired electron and 91% of the atoms' spin on six O, it has 6 O at 1.79 Å, where Sb had 6 O at 1.99 Å. At a charge of +3, it has 6 O at 1.70 to 1.95 Å, where Sb had 6 O at 1.99 Å, and lies 0.3 Å off the site, and 2 O atoms have moved 0.6 to 0.7 Å off their sites, and two O have formed a bond of 1.48 Å.", "At a charge of +2, HSE06 leaves a force of 1.0 eV/Å, net of any in the perfect cell, on an atom, so that state might gain up to some tenths of an eV by relaxing. With self-interaction taken out, the study in r²SCAN traps a hole 1.42 eV from the valence-band top, at a charge of 0. Methods can differ by half an eV or more on such a carrier, even on one structure.", "That near the valence-band top, and at so high a charge, (+3/+2) may not lie in the gap at all, given the error of the correction for the cell's size.", "HSE06 often makes so wide a gap too narrow, by a few tenths of an eV or, in the widest, by over 2 eV, so levels may lie further from one edge or both than is given, and one just inside the true gap may be missed."]}, "run_times": {"this_property": ["Our DFT code, r²SCAN single point (10 atoms, 4×4×4 k-mesh): 7 s on 4 vCPUs (Intel Xeon Platinum 8488C).", "Our DFT code, HSE06 single point with band energies (10 atoms, 4×4×4 k-mesh, bands at 1 k-point): 17 s on 16 vCPUs (Intel Xeon).", "Our DFT code, r²SCAN single point with band energies (10 atoms, 5×5×5 k-mesh, bands at 4 k-points): 6 s on 4 vCPUs (Intel Xeon).", "Our DFT code, r²SCAN DFPT Γ-point phonons, permittivity and Born charges with their ground state (10 atoms, 4×4×4 k-mesh, 4×4×4 k-mesh for the field's response in a reduced basis, 8×8×8 k-mesh for the sum of the electric susceptibility): 5.1 min on 4 vCPUs (Intel Xeon 6975P-C).", "pydefect, finite-size charge corrections, 30 runs: 2 to 3 s each on 4 vCPUs (AMD EPYC), summing to 77 s.", "Its runs, timed or not, include those on the perfect crystal, and the semilocal search for the defect's structures."]}}